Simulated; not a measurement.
{"material": "amorphous In₀.₇Lu₀.₃O₀.₉₁N₀.₃₉ on GaN", "family": "amorphous insulators on GaN and silicon carbide", "design": {"channel": "GaN", "host": "In", "guest": "Lu", "share": 0.3, "nitrogen": 0.3}, "what": "one periodic stack of amorphous In₀.₇Lu₀.₃O₀.₉₁N₀.₃₉ and GaN(0001), with two interfaces", "formula": "Ga120In37Lu16H18N143O54", "method": "Quenched from the melt with the learned potential PET-MAD, and partly relaxed in r²SCAN with the channel's inner planes held. The barriers use this stack's line-up, HSE06 edges for the channel, and dielectric-dependent PBE0 edges for the vibrating glass. The channel is two mirrored halves, whose backs are capped with hydrogen and face each other across a gap.", "check_against_measurements": {"summary": "Barriers for holes were compared with 18 photoemission values from three groups, mostly of simple oxides on GaN. A change of insulator within one group's values was 0.63 eV off, against 1.03 eV for predicting no change, but among the metal oxides alone it was hardly better than predicting no change. Barriers for electrons failed the same check (1.6 eV off, no better than no change), and oxynitrides, the interface's own dipole and the other properties are unchecked.", "properties": {"barrier for holes": {"bar": "missed, with an error in a change of 0.63 eV, where 0.5 was allowed and predicting no change gives 1.03", "least_change_taken_as_resolved": "0.65 eV"}}, "failed": {"barrier for electrons": "an error in a change of 1.63 eV, against a bar of 0.50 and 1.60 for predicting no change"}}, "known_limit": "Against 12 measured cases on GaN and SiC, ten of this method's conduction edges were within about 0.8 eV, as often high as low. MgO's was about 3 eV too low, and that of an oxide of Al and Ti 1.5 eV too high. So a change in the barrier for electrons between insulators was no better than predicting none.", "caveats": ["By our own rule, a cell is partly crystallised if its cations' strongest Bragg peak is over half a perfect crystal's. Glassy ones have 0.15 to 0.4 of it, and some lie between.", "The hybrid's gaps of these glasses can miss those of real films by about 2 eV either way. Silica's is 9.9 eV against a measured 8.9 (Afanas'ev and Stesmans, 2000), and MgO's barriers on GaN are 2.3 eV for holes and 0.1 for electrons, against a measured 1.2 and 2.8 (Supardan and colleagues, 2019)."], "quench_ps": 13.8, "partly_crystallised": false, "strongest_bragg_peak_of_the_cations": 0.326, "barriers_ev": {"electrons": -1.186, "holes": 0.034}, "r2scan_gap_at_one_k_point_ev": 0.476, "largest_force_left_ev_angstrom": 1.372, "structure_from_learned_potential": {"lattice_angstrom": [[9.567, 5.524, 0.0], [-9.567, 5.524, 0.0], [0.0, 0.0, 49.009]], "sites_fractional": [["Ga", 0.9884, 0.4951, 0.5735], ["Ga", 0.1641, 0.8322, 0.5752], ["Ga", 0.0016, 0.9938, 0.5725], ["Ga", 0.1614, 0.3244, 0.5734], ["Ga", 0.3289, 0.6629, 0.5656], ["Ga", 0.3484, 0.1751, 0.5728], ["Ga", 0.4988, 0.506, 0.5688], ["Ga", 0.6713, 0.8366, 0.5708], ["Ga", 0.4975, 0.997, 0.5755], ["Ga", 0.6365, 0.3222, 0.5751], ["Ga", 0.8247, 0.6604, 0.5734], ["Ga", 0.8311, 0.1642, 0.5742], ["N", 0.1609, 0.6641, 0.5602], ["N", 0.3318, 0.9963, 0.5613], ["N", 0.1718, 0.1634, 0.5599], ["N", 0.3237, 0.4949, 0.5582], ["N", 0.4977, 0.8323, 0.5599], ["N", 0.4965, 0.3428, 0.5552], ["N", 0.6684, 0.6707, 0.5581], ["N", 0.8374, 0.0031, 0.5588], ["N", 0.6613, 0.1642, 0.5618], ["N", 0.8181, 0.4888, 0.5613], ["N", 0.9967, 0.8227, 0.56], ["N", 0.9968, 0.332, 0.5605], ["Ga", 0.1638, 0.6666, 0.5193], ["Ga", 0.3331, 0.9995, 0.5205], ["Ga", 0.1681, 0.1664, 0.5201], ["Ga", 0.3317, 0.4973, 0.5183], ["Ga", 0.5014, 0.8355, 0.519], ["Ga", 0.5001, 0.3337, 0.5175], ["Ga", 0.6679, 0.6673, 0.5188], ["Ga", 0.835, 0.0015, 0.5195], ["Ga", 0.6664, 0.1671, 0.5209], ["Ga", 0.8299, 0.4978, 0.5207], ["Ga", 0.9995, 0.8318, 0.52], ["Ga", 0.9995, 0.3329, 0.5203], ["N", 0.0, 0.5, 0.5064], ["N", 0.1667, 0.8333, 0.5064], ["N", 0.0, 0.0, 0.5064], ["N", 0.1667, 0.3333, 0.5064], ["N", 0.3333, 0.6667, 0.5064], ["N", 0.3333, 0.1667, 0.5064], ["N", 0.5, 0.5, 0.5064], ["N", 0.6667, 0.8333, 0.5064], ["N", 0.5, 0.0, 0.5064], ["N", 0.6667, 0.3333, 0.5064], ["N", 0.8333, 0.6667, 0.5064], ["N", 0.8333, 0.1667, 0.5064], ["Ga", 0.0, 0.5, 0.4665], ["Ga", 0.1667, 0.8333, 0.4665], ["Ga", 0.0, 0.0, 0.4665], ["Ga", 0.1667, 0.3333, 0.4665], ["Ga", 0.3333, 0.6667, 0.4665], ["Ga", 0.3333, 0.1667, 0.4665], ["Ga", 0.5, 0.5, 0.4665], ["Ga", 0.6667, 0.8333, 0.4665], ["Ga", 0.5, 0.0, 0.4665], ["Ga", 0.6667, 0.3333, 0.4665], ["Ga", 0.8333, 0.6667, 0.4665], ["Ga", 0.8333, 0.1667, 0.4665], ["N", 0.1667, 0.6667, 0.4535], ["N", 0.3333, 1.0, 0.4535], ["N", 0.1667, 0.1667, 0.4535], ["N", 0.3333, 0.5, 0.4535], ["N", 0.5, 0.8333, 0.4535], ["N", 0.5, 0.3333, 0.4535], ["N", 0.6667, 0.6667, 0.4535], ["N", 0.8333, 1.0, 0.4535], ["N", 0.6667, 0.1667, 0.4535], ["N", 0.8333, 0.5, 0.4535], ["N", 0.0, 0.8333, 0.4535], ["N", 1.0, 0.3333, 0.4535], ["Ga", 0.1667, 0.6667, 0.4135], ["Ga", 0.3333, 1.0, 0.4135], ["Ga", 0.1667, 0.1667, 0.4135], ["Ga", 0.3333, 0.5, 0.4135], ["Ga", 0.5, 0.8333, 0.4135], ["Ga", 0.5, 0.3333, 0.4135], ["Ga", 0.6667, 0.6667, 0.4135], ["Ga", 0.8333, 1.0, 0.4135], ["Ga", 0.6667, 0.1667, 0.4135], ["Ga", 0.8333, 0.5, 0.4135], ["Ga", 0.0, 0.8333, 0.4135], ["Ga", 1.0, 0.3333, 0.4135], ["N", 0.0, 0.5, 0.4005], ["N", 0.1667, 0.8333, 0.4005], ["N", 0.0, 0.0, 0.4005], ["N", 0.1667, 0.3333, 0.4005], ["N", 0.3333, 0.6667, 0.4005], ["N", 0.3333, 0.1667, 0.4005], ["N", 0.5, 0.5, 0.4005], ["N", 0.6667, 0.8333, 0.4005], ["N", 0.5, 0.0, 0.4005], ["N", 0.6667, 0.3333, 0.4005], ["N", 0.8333, 0.6667, 0.4005], ["N", 0.8333, 0.1667, 0.4005], ["Ga", 0.0, 0.5, 0.3605], ["Ga", 0.1667, 0.8333, 0.3605], ["Ga", 0.0, 0.0, 0.3605], ["Ga", 0.1667, 0.3333, 0.3605], ["Ga", 0.3333, 0.6667, 0.3605], ["Ga", 0.3333, 0.1667, 0.3605], ["Ga", 0.5, 0.5, 0.3605], ["Ga", 0.6667, 0.8333, 0.3605], ["Ga", 0.5, 0.0, 0.3605], ["Ga", 0.6667, 0.3333, 0.3605], ["Ga", 0.8333, 0.6667, 0.3605], ["Ga", 0.8333, 0.1667, 0.3605], ["N", 0.1667, 0.6667, 0.3475], ["N", 0.3333, 1.0, 0.3475], ["N", 0.1667, 0.1667, 0.3475], ["N", 0.3333, 0.5, 0.3475], ["N", 0.5, 0.8333, 0.3475], ["N", 0.5, 0.3333, 0.3475], ["N", 0.6667, 0.6667, 0.3475], ["N", 0.8333, 1.0, 0.3475], ["N", 0.6667, 0.1667, 0.3475], ["N", 0.8333, 0.5, 0.3475], ["N", 0.0, 0.8333, 0.3475], ["N", 1.0, 0.3333, 0.3475], ["H", 0.3333, 1.0, 0.3267], ["H", 0.1667, 0.1667, 0.3267], ["H", 0.3333, 0.5, 0.3267], ["H", 0.5, 0.8333, 0.3267], ["H", 0.6667, 0.6667, 0.3267], ["H", 0.6667, 0.1667, 0.3267], ["H", 0.8333, 0.5, 0.3267], ["H", 0.0, 0.8333, 0.3267], ["H", 1.0, 0.3333, 0.3267], ["Ga", 0.0006, 0.5036, 0.9979], ["Ga", 0.17, 0.8358, 0.9998], ["Ga", 0.0066, 0.002, 0.9974], ["Ga", 0.1561, 0.3316, 0.9989], ["Ga", 0.3307, 0.667, 0.9995], ["Ga", 0.3429, 0.1749, 0.9969], ["Ga", 0.4988, 0.5028, 0.9994], ["Ga", 0.6677, 0.8331, 0.0023], ["Ga", 0.504, 0.9998, 0.9992], ["Ga", 0.6684, 0.3358, 0.0075], ["Ga", 0.8309, 0.6686, 0.0009], ["Ga", 0.845, 0.1759, 0.9984], ["N", 0.1646, 0.6679, 0.0129], ["N", 0.3383, 0.0049, 0.0117], ["N", 0.172, 0.1687, 0.0117], ["N", 0.3282, 0.4973, 0.0119], ["N", 0.4997, 0.8338, 0.0135], ["N", 0.502, 0.3371, 0.0136], ["N", 0.6662, 0.6674, 0.015], ["N", 0.8389, 0.0048, 0.0119], ["N", 0.672, 0.168, 0.0118], ["N", 0.8353, 0.5029, 0.0132], ["N", 0.0022, 0.835, 0.0125], ["N", 0.9986, 0.3409, 0.0141], ["Ga", 0.1663, 0.6666, 0.0526], ["Ga", 0.3338, 0.001, 0.0522], ["Ga", 0.1674, 0.1668, 0.0519], ["Ga", 0.3321, 0.4994, 0.0523], ["Ga", 0.4993, 0.8328, 0.0531], ["Ga", 0.4977, 0.3335, 0.0538], ["Ga", 0.6664, 0.6663, 0.0539], ["Ga", 0.8353, 0.0011, 0.0524], ["Ga", 0.6677, 0.1645, 0.0533], ["Ga", 0.8363, 0.5025, 0.0537], ["Ga", 0.0008, 0.8345, 0.0525], ["Ga", 0.0003, 0.3346, 0.0531], ["N", 0.0, 0.5, 0.0661], ["N", 0.1667, 0.8333, 0.0661], ["N", 0.0, 0.0, 0.0661], ["N", 0.1667, 0.3333, 0.0661], ["N", 0.3333, 0.6667, 0.0661], ["N", 0.3333, 0.1667, 0.0661], ["N", 0.5, 0.5, 0.0661], ["N", 0.6667, 0.8333, 0.0661], ["N", 0.5, 0.0, 0.0661], ["N", 0.6667, 0.3333, 0.0661], ["N", 0.8333, 0.6667, 0.0661], ["N", 0.8333, 0.1667, 0.0661], ["Ga", 0.0, 0.5, 0.106], ["Ga", 0.1667, 0.8333, 0.106], ["Ga", 0.0, 0.0, 0.106], ["Ga", 0.1667, 0.3333, 0.106], ["Ga", 0.3333, 0.6667, 0.106], ["Ga", 0.3333, 0.1667, 0.106], ["Ga", 0.5, 0.5, 0.106], ["Ga", 0.6667, 0.8333, 0.106], ["Ga", 0.5, 0.0, 0.106], ["Ga", 0.6667, 0.3333, 0.106], ["Ga", 0.8333, 0.6667, 0.106], ["Ga", 0.8333, 0.1667, 0.106], ["N", 0.1667, 0.6667, 0.1191], ["N", 0.3333, 1.0, 0.1191], ["N", 0.1667, 0.1667, 0.1191], ["N", 0.3333, 0.5, 0.1191], ["N", 0.5, 0.8333, 0.1191], ["N", 0.5, 0.3333, 0.1191], ["N", 0.6667, 0.6667, 0.1191], ["N", 0.8333, 1.0, 0.1191], ["N", 0.6667, 0.1667, 0.1191], ["N", 0.8333, 0.5, 0.1191], ["N", 0.0, 0.8333, 0.1191], ["N", 1.0, 0.3333, 0.1191], ["Ga", 0.1667, 0.6667, 0.159], ["Ga", 0.3333, 1.0, 0.159], ["Ga", 0.1667, 0.1667, 0.159], ["Ga", 0.3333, 0.5, 0.159], ["Ga", 0.5, 0.8333, 0.159], ["Ga", 0.5, 0.3333, 0.159], ["Ga", 0.6667, 0.6667, 0.159], ["Ga", 0.8333, 1.0, 0.159], ["Ga", 0.6667, 0.1667, 0.159], ["Ga", 0.8333, 0.5, 0.159], ["Ga", 0.0, 0.8333, 0.159], ["Ga", 1.0, 0.3333, 0.159], ["N", 0.0, 0.5, 0.172], ["N", 0.1667, 0.8333, 0.172], ["N", 0.0, 0.0, 0.172], ["N", 0.1667, 0.3333, 0.172], ["N", 0.3333, 0.6667, 0.172], ["N", 0.3333, 0.1667, 0.172], ["N", 0.5, 0.5, 0.172], ["N", 0.6667, 0.8333, 0.172], ["N", 0.5, 0.0, 0.172], ["N", 0.6667, 0.3333, 0.172], ["N", 0.8333, 0.6667, 0.172], ["N", 0.8333, 0.1667, 0.172], ["Ga", 0.0, 0.5, 0.212], ["Ga", 0.1667, 0.8333, 0.212], ["Ga", 0.0, 0.0, 0.212], ["Ga", 0.1667, 0.3333, 0.212], ["Ga", 0.3333, 0.6667, 0.212], ["Ga", 0.3333, 0.1667, 0.212], ["Ga", 0.5, 0.5, 0.212], ["Ga", 0.6667, 0.8333, 0.212], ["Ga", 0.5, 0.0, 0.212], ["Ga", 0.6667, 0.3333, 0.212], ["Ga", 0.8333, 0.6667, 0.212], ["Ga", 0.8333, 0.1667, 0.212], ["N", 0.1667, 0.6667, 0.225], ["N", 0.3333, 1.0, 0.225], ["N", 0.1667, 0.1667, 0.225], ["N", 0.3333, 0.5, 0.225], ["N", 0.5, 0.8333, 0.225], ["N", 0.5, 0.3333, 0.225], ["N", 0.6667, 0.6667, 0.225], ["N", 0.8333, 1.0, 0.225], ["N", 0.6667, 0.1667, 0.225], ["N", 0.8333, 0.5, 0.225], ["N", 0.0, 0.8333, 0.225], ["N", 1.0, 0.3333, 0.225], ["H", 0.3333, 1.0, 0.2459], ["H", 0.1667, 0.1667, 0.2459], ["H", 0.3333, 0.5, 0.2459], ["H", 0.5, 0.8333, 0.2459], ["H", 0.6667, 0.6667, 0.2459], ["H", 0.6667, 0.1667, 0.2459], ["H", 0.8333, 0.5, 0.2459], ["H", 0.0, 0.8333, 0.2459], ["H", 1.0, 0.3333, 0.2459], ["O", 0.0291, 0.3338, 0.6696], ["In", 0.6301, 0.0248, 0.8164], ["In", 0.995, 0.7837, 0.8635], ["N", 0.7279, 0.3237, 0.9102], ["O", 0.175, 0.8403, 0.961], ["Lu", 0.6897, 0.4588, 0.6809], ["O", 0.9701, 0.8276, 0.6627], ["Lu", 0.3571, 0.0065, 0.9404], ["O", 0.9885, 0.5128, 0.6111], ["O", 0.583, 0.3346, 0.8493], ["O", 0.7969, 0.6375, 0.6118], ["N", 0.0783, 0.2893, 0.9621], ["O", 0.9392, 0.3301, 0.7813], ["O", 0.4667, 0.9572, 0.739], ["N", 0.1266, 0.1103, 0.7006], ["O", 0.9877, 0.8576, 0.8227], ["N", 0.0131, 0.9954, 0.9572], ["O", 0.8123, 0.6613, 0.9637], ["In", 0.9143, 0.346, 0.9296], ["O", 0.4855, 0.5347, 0.6053], ["In", 0.5934, 0.5881, 0.9512], ["O", 0.7639, 0.6536, 0.7035], ["O", 0.9208, 0.5741, 0.7862], ["Lu", 0.299, 0.5087, 0.7468], ["In", 0.9715, 0.7792, 0.7825], ["O", 0.1992, 0.9673, 0.8579], ["In", 0.3247, 0.8018, 0.6382], ["In", 0.1037, 0.4395, 0.6313], ["In", 0.1866, 0.1986, 0.9433], ["N", 0.2916, 0.6228, 0.7097], ["O", 0.2989, 0.1567, 0.652], ["N", 0.1503, 0.8546, 0.714], ["Lu", 0.7435, 0.4361, 0.8168], ["In", 0.9763, 0.6832, 0.6337], ["In", 0.8179, 0.5405, 0.8982], ["O", 0.0497, 0.1551, 0.8006], ["Lu", 0.9431, 0.1558, 0.7659], ["In", 0.0954, 0.5204, 0.6897], ["O", 0.8029, 0.8016, 0.8664], ["N", 0.6364, 0.537, 0.9115], ["N", 0.3736, 0.9494, 0.6716], ["In", 0.3306, 0.2833, 0.692], ["O", 0.9905, 0.5136, 0.9603], ["N", 0.1805, 0.955, 0.7764], ["N", 0.2863, 0.6608, 0.7839], ["In", 0.1666, 0.0608, 0.8137], ["O", 0.9283, 0.5589, 0.6703], ["O", 0.2896, 0.2393, 0.8363], ["In", 0.5845, 0.6591, 0.7811], ["O", 0.5714, 0.7888, 0.8127], ["O", 0.3467, 0.841, 0.9134], ["Lu", 0.9627, 0.1857, 0.7023], ["N", 0.9241, 0.2104, 0.9602], ["In", 0.0805, 0.5299, 0.7941], ["O", 0.1716, 0.8166, 0.6137], ["In", 0.6419, 0.6666, 0.6314], ["O", 0.7695, 0.1864, 0.7249], ["O", 0.7266, 0.0487, 0.7782], ["In", 0.9817, 0.8067, 0.9416], ["O", 0.8032, 0.8097, 0.7791], ["In", 0.281, 0.1617, 0.8754], ["In", 0.6473, 0.9291, 0.744], ["In", 0.6979, 0.2464, 0.869], ["O", 0.8696, 0.0459, 0.6633], ["N", 0.0178, 0.727, 0.9063], ["O", 0.6781, 0.842, 0.6079], ["In", 0.3623, 0.6696, 0.8279], ["Lu", 0.6825, 0.976, 0.6371], ["O", 0.7607, 0.2489, 0.8266], ["In", 0.3229, 0.8231, 0.7084], ["O", 0.4191, 0.4541, 0.7765], ["O", 0.9004, 0.2315, 0.8721], ["N", 0.2947, 0.2915, 0.9062], ["N", 0.6967, 0.901, 0.9103], ["In", 0.0028, 0.122, 0.6295], ["O", 0.4488, 0.6265, 0.9199], ["In", 0.7757, 0.0151, 0.8759], ["Lu", 0.5019, 0.8209, 0.9379], ["Lu", 0.4725, 0.1271, 0.6409], ["O", 0.8096, 0.018, 0.8337], ["O", 0.4124, 0.4452, 0.7201], ["O", 0.8331, 0.146, 0.6118], ["Lu", 0.8182, 0.3702, 0.7507], ["O", 0.8353, 0.9802, 0.7233], ["Lu", 0.5086, 0.3644, 0.7495], ["In", 0.9547, 0.2377, 0.8288], ["O", 0.1095, 0.4488, 0.8311], ["In", 0.1729, 0.9707, 0.6751], ["O", 0.651, 0.3524, 0.7766], ["O", 0.3234, 0.6823, 0.9626], ["In", 0.4335, 0.6075, 0.6814], ["N", 0.1055, 0.4838, 0.9056], ["O", 0.2492, 0.7194, 0.8551], ["O", 0.5001, 0.9744, 0.6149], ["In", 0.3308, 0.8744, 0.7777], ["O", 0.396, 0.1764, 0.7255], ["N", 0.266, 0.6064, 0.6517], ["In", 0.2863, 0.472, 0.8959], ["O", 0.4121, 0.109, 0.8997], ["O", 0.0924, 0.3085, 0.7366], ["In", 0.9583, 0.6818, 0.7085], ["In", 0.7747, 0.8165, 0.8243], ["O", 0.4197, 0.9523, 0.815], ["O", 0.9789, 0.5201, 0.7251], ["In", 0.6096, 0.687, 0.8887], ["In", 0.5146, 0.3153, 0.9206], ["O", 0.5182, 0.0026, 0.9612], ["Lu", 0.3745, 0.345, 0.6268], ["O", 0.5862, 0.0226, 0.8628], ["N", 0.3693, 0.1977, 0.9578], ["N", 0.8933, 0.5578, 0.8551], ["Lu", 0.1625, 0.6587, 0.9348], ["O", 0.5279, 0.716, 0.7455], ["O", 0.01, 0.9694, 0.6087], ["N", 0.6198, 0.7809, 0.6644], ["O", 0.6246, 0.2427, 0.6695], ["N", 0.4271, 0.5711, 0.86], ["In", 0.1818, 0.0339, 0.7364], ["In", 0.832, 0.9956, 0.9434], ["Lu", 0.8156, 0.855, 0.6874], ["Lu", 0.3665, 0.9212, 0.8717], ["N", 0.4908, 0.4525, 0.6642], ["O", 0.6566, 0.5815, 0.8154], ["O", 0.6618, 0.8211, 0.9646], ["N", 0.1664, 0.3103, 0.6123], ["In", 0.0628, 0.5305, 0.8665], ["In", 0.4742, 0.4358, 0.838], ["O", 0.6627, 0.3705, 0.72], ["Lu", 0.5712, 0.1515, 0.7097], ["N", 0.4825, 0.246, 0.6041]]}, "structure_after_r2scan": {"lattice_angstrom": [[9.567, 5.524, 0.0], [-9.567, 5.524, 0.0], [0.0, 0.0, 49.009]], "sites_fractional": [["Ga", 0.9886, 0.4925, 0.573], ["Ga", 0.1637, 0.8319, 0.5747], ["Ga", 0.9999, 0.9942, 0.5737], ["Ga", 0.1599, 0.3231, 0.5741], ["Ga", 0.329, 0.6635, 0.5655], ["Ga", 0.3511, 0.1754, 0.5732], ["Ga", 0.4979, 0.5025, 0.5709], ["Ga", 0.6684, 0.8364, 0.5711], ["Ga", 0.4972, 0.9975, 0.5744], ["Ga", 0.6383, 0.3235, 0.5751], ["Ga", 0.8269, 0.66, 0.5721], ["Ga", 0.8252, 0.1617, 0.575], ["N", 0.1601, 0.6633, 0.5599], ["N", 0.331, 0.9962, 0.5608], ["N", 0.1714, 0.1624, 0.5607], ["N", 0.3249, 0.4945, 0.5592], ["N", 0.4969, 0.8325, 0.5591], ["N", 0.4966, 0.3431, 0.5553], ["N", 0.6659, 0.6688, 0.5588], ["N", 0.8353, 0.0024, 0.5594], ["N", 0.6607, 0.165, 0.5611], ["N", 0.82, 0.4888, 0.5606], ["N", 0.9972, 0.8258, 0.5601], ["N", 0.9945, 0.328, 0.5607], ["Ga", 0.1637, 0.6666, 0.5192], ["Ga", 0.333, 0.9998, 0.5204], ["Ga", 0.1682, 0.166, 0.5206], ["Ga", 0.3322, 0.4969, 0.5189], ["Ga", 0.5014, 0.8355, 0.5188], ["Ga", 0.5002, 0.3342, 0.5178], ["Ga", 0.6669, 0.6667, 0.5193], ["Ga", 0.8349, 0.0017, 0.5199], ["Ga", 0.6665, 0.1673, 0.5207], ["Ga", 0.8299, 0.4974, 0.5204], ["Ga", 0.9997, 0.8328, 0.5201], ["Ga", 0.9989, 0.3319, 0.5205], ["N", 0.0, 0.5, 0.5064], ["N", 0.1667, 0.8333, 0.5064], ["N", 0.0, 0.0, 0.5064], ["N", 0.1667, 0.3333, 0.5064], ["N", 0.3333, 0.6667, 0.5064], ["N", 0.3333, 0.1667, 0.5064], ["N", 0.5, 0.5, 0.5064], ["N", 0.6667, 0.8333, 0.5064], ["N", 0.5, 0.0, 0.5064], ["N", 0.6667, 0.3333, 0.5064], ["N", 0.8333, 0.6667, 0.5064], ["N", 0.8333, 0.1667, 0.5064], ["Ga", 0.0, 0.5, 0.4665], ["Ga", 0.1667, 0.8333, 0.4665], ["Ga", 0.0, 0.0, 0.4665], ["Ga", 0.1667, 0.3333, 0.4665], ["Ga", 0.3333, 0.6667, 0.4665], ["Ga", 0.3333, 0.1667, 0.4665], ["Ga", 0.5, 0.5, 0.4665], ["Ga", 0.6667, 0.8333, 0.4665], ["Ga", 0.5, 0.0, 0.4665], ["Ga", 0.6667, 0.3333, 0.4665], ["Ga", 0.8333, 0.6667, 0.4665], ["Ga", 0.8333, 0.1667, 0.4665], ["N", 0.1667, 0.6667, 0.4535], ["N", 0.3333, 1.0, 0.4535], ["N", 0.1667, 0.1667, 0.4535], ["N", 0.3333, 0.5, 0.4535], ["N", 0.5, 0.8333, 0.4535], ["N", 0.5, 0.3333, 0.4535], ["N", 0.6667, 0.6667, 0.4535], ["N", 0.8333, 1.0, 0.4535], ["N", 0.6667, 0.1667, 0.4535], ["N", 0.8333, 0.5, 0.4535], ["N", 0.0, 0.8333, 0.4535], ["N", 1.0, 0.3333, 0.4535], ["Ga", 0.1667, 0.6667, 0.4135], ["Ga", 0.3333, 1.0, 0.4135], ["Ga", 0.1667, 0.1667, 0.4135], ["Ga", 0.3333, 0.5, 0.4135], ["Ga", 0.5, 0.8333, 0.4135], ["Ga", 0.5, 0.3333, 0.4135], ["Ga", 0.6667, 0.6667, 0.4135], ["Ga", 0.8333, 1.0, 0.4135], ["Ga", 0.6667, 0.1667, 0.4135], ["Ga", 0.8333, 0.5, 0.4135], ["Ga", 0.0, 0.8333, 0.4135], ["Ga", 1.0, 0.3333, 0.4135], ["N", 0.0, 0.5, 0.4005], ["N", 0.1667, 0.8333, 0.4005], ["N", 0.0, 0.0, 0.4005], ["N", 0.1667, 0.3333, 0.4005], ["N", 0.3333, 0.6667, 0.4005], ["N", 0.3333, 0.1667, 0.4005], ["N", 0.5, 0.5, 0.4005], ["N", 0.6667, 0.8333, 0.4005], ["N", 0.5, 0.0, 0.4005], ["N", 0.6667, 0.3333, 0.4005], ["N", 0.8333, 0.6667, 0.4005], ["N", 0.8333, 0.1667, 0.4005], ["Ga", 0.0, 0.5, 0.3605], ["Ga", 0.1667, 0.8333, 0.3605], ["Ga", 0.0, 0.0, 0.3605], ["Ga", 0.1667, 0.3333, 0.3605], ["Ga", 0.3333, 0.6667, 0.3605], ["Ga", 0.3333, 0.1667, 0.3605], ["Ga", 0.5, 0.5, 0.3605], ["Ga", 0.6667, 0.8333, 0.3605], ["Ga", 0.5, 0.0, 0.3605], ["Ga", 0.6667, 0.3333, 0.3605], ["Ga", 0.8333, 0.6667, 0.3605], ["Ga", 0.8333, 0.1667, 0.3605], ["N", 0.1667, 0.6667, 0.3475], ["N", 0.3333, 1.0, 0.3475], ["N", 0.1667, 0.1667, 0.3475], ["N", 0.3333, 0.5, 0.3475], ["N", 0.5, 0.8333, 0.3475], ["N", 0.5, 0.3333, 0.3475], ["N", 0.6667, 0.6667, 0.3475], ["N", 0.8333, 1.0, 0.3475], ["N", 0.6667, 0.1667, 0.3475], ["N", 0.8333, 0.5, 0.3475], ["N", 0.0, 0.8333, 0.3475], ["N", 1.0, 0.3333, 0.3475], ["H", 0.3333, 1.0, 0.3267], ["H", 0.1667, 0.1667, 0.3267], ["H", 0.3333, 0.5, 0.3267], ["H", 0.5, 0.8333, 0.3267], ["H", 0.6667, 0.6667, 0.3267], ["H", 0.6667, 0.1667, 0.3267], ["H", 0.8333, 0.5, 0.3267], ["H", 0.0, 0.8333, 0.3267], ["H", 1.0, 0.3333, 0.3267], ["Ga", 0.003, 0.502, 0.9976], ["Ga", 0.1727, 0.8343, 0.9997], ["Ga", 0.0102, 0.0012, 0.9972], ["Ga", 0.1597, 0.3307, 0.998], ["Ga", 0.3342, 0.666, 0.9993], ["Ga", 0.3452, 0.1744, 0.9966], ["Ga", 0.5025, 0.5033, 0.9984], ["Ga", 0.6699, 0.8324, 0.0024], ["Ga", 0.5059, 0.9984, 0.999], ["Ga", 0.6706, 0.3352, 0.0065], ["Ga", 0.8332, 0.6682, 0.001], ["Ga", 0.8487, 0.1747, 0.9981], ["N", 0.1676, 0.6667, 0.0127], ["N", 0.3406, 0.0042, 0.0118], ["N", 0.1744, 0.1681, 0.0116], ["N", 0.3313, 0.4962, 0.0118], ["N", 0.5018, 0.8331, 0.0136], ["N", 0.5045, 0.3371, 0.0134], ["N", 0.6687, 0.6669, 0.0151], ["N", 0.8419, 0.0039, 0.0119], ["N", 0.6748, 0.1677, 0.0115], ["N", 0.8379, 0.5022, 0.0131], ["N", 0.0051, 0.8344, 0.0125], ["N", 0.0022, 0.3398, 0.0138], ["Ga", 0.1666, 0.6664, 0.0524], ["Ga", 0.334, 0.001, 0.052], ["Ga", 0.1677, 0.1668, 0.0516], ["Ga", 0.3323, 0.499, 0.052], ["Ga", 0.4994, 0.8327, 0.053], ["Ga", 0.4981, 0.3337, 0.0533], ["Ga", 0.6665, 0.6662, 0.0537], ["Ga", 0.8356, 0.001, 0.0522], ["Ga", 0.668, 0.1647, 0.053], ["Ga", 0.8363, 0.5022, 0.0534], ["Ga", 0.0012, 0.8346, 0.0524], ["Ga", 0.0008, 0.3347, 0.0528], ["N", 0.0, 0.5, 0.0661], ["N", 0.1667, 0.8333, 0.0661], ["N", 0.0, 0.0, 0.0661], ["N", 0.1667, 0.3333, 0.0661], ["N", 0.3333, 0.6667, 0.0661], ["N", 0.3333, 0.1667, 0.0661], ["N", 0.5, 0.5, 0.0661], ["N", 0.6667, 0.8333, 0.0661], ["N", 0.5, 0.0, 0.0661], ["N", 0.6667, 0.3333, 0.0661], ["N", 0.8333, 0.6667, 0.0661], ["N", 0.8333, 0.1667, 0.0661], ["Ga", 0.0, 0.5, 0.106], ["Ga", 0.1667, 0.8333, 0.106], ["Ga", 0.0, 0.0, 0.106], ["Ga", 0.1667, 0.3333, 0.106], ["Ga", 0.3333, 0.6667, 0.106], ["Ga", 0.3333, 0.1667, 0.106], ["Ga", 0.5, 0.5, 0.106], ["Ga", 0.6667, 0.8333, 0.106], ["Ga", 0.5, 0.0, 0.106], ["Ga", 0.6667, 0.3333, 0.106], ["Ga", 0.8333, 0.6667, 0.106], ["Ga", 0.8333, 0.1667, 0.106], ["N", 0.1667, 0.6667, 0.1191], ["N", 0.3333, 1.0, 0.1191], ["N", 0.1667, 0.1667, 0.1191], ["N", 0.3333, 0.5, 0.1191], ["N", 0.5, 0.8333, 0.1191], ["N", 0.5, 0.3333, 0.1191], ["N", 0.6667, 0.6667, 0.1191], ["N", 0.8333, 1.0, 0.1191], ["N", 0.6667, 0.1667, 0.1191], ["N", 0.8333, 0.5, 0.1191], ["N", 0.0, 0.8333, 0.1191], ["N", 1.0, 0.3333, 0.1191], ["Ga", 0.1667, 0.6667, 0.159], ["Ga", 0.3333, 1.0, 0.159], ["Ga", 0.1667, 0.1667, 0.159], ["Ga", 0.3333, 0.5, 0.159], ["Ga", 0.5, 0.8333, 0.159], ["Ga", 0.5, 0.3333, 0.159], ["Ga", 0.6667, 0.6667, 0.159], ["Ga", 0.8333, 1.0, 0.159], ["Ga", 0.6667, 0.1667, 0.159], ["Ga", 0.8333, 0.5, 0.159], ["Ga", 0.0, 0.8333, 0.159], ["Ga", 1.0, 0.3333, 0.159], ["N", 0.0, 0.5, 0.172], ["N", 0.1667, 0.8333, 0.172], ["N", 0.0, 0.0, 0.172], ["N", 0.1667, 0.3333, 0.172], ["N", 0.3333, 0.6667, 0.172], ["N", 0.3333, 0.1667, 0.172], ["N", 0.5, 0.5, 0.172], ["N", 0.6667, 0.8333, 0.172], ["N", 0.5, 0.0, 0.172], ["N", 0.6667, 0.3333, 0.172], ["N", 0.8333, 0.6667, 0.172], ["N", 0.8333, 0.1667, 0.172], ["Ga", 0.0, 0.5, 0.212], ["Ga", 0.1667, 0.8333, 0.212], ["Ga", 0.0, 0.0, 0.212], ["Ga", 0.1667, 0.3333, 0.212], ["Ga", 0.3333, 0.6667, 0.212], ["Ga", 0.3333, 0.1667, 0.212], ["Ga", 0.5, 0.5, 0.212], ["Ga", 0.6667, 0.8333, 0.212], ["Ga", 0.5, 0.0, 0.212], ["Ga", 0.6667, 0.3333, 0.212], ["Ga", 0.8333, 0.6667, 0.212], ["Ga", 0.8333, 0.1667, 0.212], ["N", 0.1667, 0.6667, 0.225], ["N", 0.3333, 1.0, 0.225], ["N", 0.1667, 0.1667, 0.225], ["N", 0.3333, 0.5, 0.225], ["N", 0.5, 0.8333, 0.225], ["N", 0.5, 0.3333, 0.225], ["N", 0.6667, 0.6667, 0.225], ["N", 0.8333, 1.0, 0.225], ["N", 0.6667, 0.1667, 0.225], ["N", 0.8333, 0.5, 0.225], ["N", 0.0, 0.8333, 0.225], ["N", 1.0, 0.3333, 0.225], ["H", 0.3333, 1.0, 0.2459], ["H", 0.1667, 0.1667, 0.2459], ["H", 0.3333, 0.5, 0.2459], ["H", 0.5, 0.8333, 0.2459], ["H", 0.6667, 0.6667, 0.2459], ["H", 0.6667, 0.1667, 0.2459], ["H", 0.8333, 0.5, 0.2459], ["H", 0.0, 0.8333, 0.2459], ["H", 1.0, 0.3333, 0.2459], ["O", 0.0505, 0.3302, 0.6701], ["In", 0.6481, 0.0212, 0.8161], ["In", 0.014, 0.7832, 0.8648], ["N", 0.7408, 0.318, 0.9111], ["O", 0.1792, 0.8353, 0.9612], ["Lu", 0.6206, 0.4517, 0.6918], ["O", 0.9537, 0.805, 0.6616], ["Lu", 0.3595, 0.0023, 0.9397], ["O", 0.9855, 0.5017, 0.6104], ["O", 0.5708, 0.3189, 0.8513], ["O", 0.8052, 0.635, 0.6101], ["N", 0.0877, 0.2895, 0.961], ["O", 0.9617, 0.3186, 0.7769], ["O", 0.4691, 0.9465, 0.7381], ["N", 0.0996, 0.0777, 0.7014], ["O", 0.0017, 0.8429, 0.8233], ["N", 0.0206, 0.9923, 0.9571], ["O", 0.8158, 0.6607, 0.9639], ["In", 0.9316, 0.3415, 0.929], ["O", 0.489, 0.5172, 0.6084], ["In", 0.5991, 0.59, 0.9503], ["O", 0.7766, 0.6519, 0.7056], ["O", 0.9257, 0.5501, 0.7877], ["Lu", 0.3367, 0.5282, 0.7477], ["In", 0.9838, 0.7562, 0.784], ["O", 0.2221, 0.9759, 0.857], ["In", 0.3278, 0.8193, 0.6364], ["In", 0.1127, 0.4507, 0.6327], ["In", 0.192, 0.1944, 0.941], ["N", 0.3088, 0.6193, 0.7097], ["O", 0.2986, 0.1175, 0.6463], ["N", 0.1698, 0.8468, 0.7038], ["Lu", 0.7512, 0.4261, 0.8205], ["In", 0.9746, 0.6645, 0.6335], ["In", 0.8281, 0.5336, 0.8984], ["O", 0.0563, 0.1364, 0.8007], ["Lu", 0.9587, 0.1371, 0.7649], ["In", 0.1037, 0.5059, 0.6944], ["O", 0.8176, 0.7992, 0.867], ["N", 0.6477, 0.5317, 0.9119], ["N", 0.4615, 0.9627, 0.67], ["In", 0.2775, 0.284, 0.7023], ["O", 0.996, 0.5102, 0.96], ["N", 0.1867, 0.9332, 0.7747], ["N", 0.2963, 0.65, 0.7835], ["In", 0.1744, 0.0432, 0.8141], ["O", 0.9728, 0.5571, 0.6688], ["O", 0.3017, 0.236, 0.8313], ["In", 0.6189, 0.6581, 0.7798], ["O", 0.5942, 0.7846, 0.8108], ["O", 0.3506, 0.8351, 0.9132], ["Lu", 0.9458, 0.1743, 0.7013], ["N", 0.9249, 0.2026, 0.9601], ["In", 0.0915, 0.5106, 0.7935], ["O", 0.1634, 0.8128, 0.6131], ["In", 0.6615, 0.6737, 0.6288], ["O", 0.771, 0.1831, 0.7225], ["O", 0.7442, 0.0499, 0.7775], ["In", 0.9869, 0.8023, 0.9416], ["O", 0.8317, 0.8088, 0.7784], ["In", 0.3494, 0.1901, 0.8699], ["In", 0.6503, 0.9288, 0.7442], ["In", 0.7056, 0.2297, 0.8712], ["O", 0.8535, 0.0405, 0.6645], ["N", 0.0281, 0.7229, 0.9069], ["O", 0.6568, 0.834, 0.608], ["In", 0.3855, 0.6848, 0.8265], ["Lu", 0.6579, 0.9574, 0.6407], ["O", 0.7751, 0.2416, 0.8284], ["In", 0.3484, 0.8229, 0.7032], ["O", 0.4401, 0.4535, 0.783], ["O", 0.9102, 0.2144, 0.8742], ["N", 0.3092, 0.2827, 0.9039], ["N", 0.7032, 0.8875, 0.9108], ["In", 0.982, 0.1287, 0.6297], ["O", 0.457, 0.6212, 0.9187], ["In", 0.7857, 0.9982, 0.8763], ["Lu", 0.5077, 0.8173, 0.9369], ["Lu", 0.4974, 0.1417, 0.6408], ["O", 0.8225, 0.0096, 0.834], ["O", 0.4467, 0.4348, 0.7265], ["O", 0.8084, 0.1371, 0.6129], ["Lu", 0.8196, 0.3598, 0.7526], ["O", 0.8366, 0.9753, 0.7248], ["Lu", 0.4946, 0.3204, 0.7565], ["In", 0.9694, 0.2242, 0.831], ["O", 0.1136, 0.4341, 0.8311], ["In", 0.1522, 0.9711, 0.6708], ["O", 0.6543, 0.3292, 0.7812], ["O", 0.3311, 0.6779, 0.9624], ["In", 0.4223, 0.6054, 0.6751], ["N", 0.1193, 0.4793, 0.9049], ["O", 0.257, 0.715, 0.854], ["O", 0.4966, 0.9752, 0.6127], ["In", 0.339, 0.8599, 0.7761], ["O", 0.3864, 0.1538, 0.727], ["N", 0.2742, 0.6263, 0.65], ["In", 0.2977, 0.4632, 0.8941], ["O", 0.4358, 0.1077, 0.8996], ["O", 0.1251, 0.3097, 0.7305], ["In", 0.9683, 0.6702, 0.7031], ["In", 0.793, 0.811, 0.8246], ["O", 0.4344, 0.9283, 0.8134], ["O", 0.9805, 0.5177, 0.7267], ["In", 0.6165, 0.6726, 0.8872], ["In", 0.5223, 0.3122, 0.9215], ["O", 0.5175, 0.9959, 0.9613], ["Lu", 0.3573, 0.3247, 0.6293], ["O", 0.5951, 0.0093, 0.8623], ["N", 0.3742, 0.1945, 0.9577], ["N", 0.9041, 0.554, 0.8558], ["Lu", 0.1693, 0.6528, 0.9343], ["O", 0.5451, 0.7144, 0.7465], ["O", 0.9922, 0.9726, 0.6103], ["N", 0.6287, 0.759, 0.6643], ["O", 0.614, 0.2772, 0.6724], ["N", 0.438, 0.5677, 0.8576], ["In", 0.1807, 0.9951, 0.7333], ["In", 0.8381, 0.9904, 0.9435], ["Lu", 0.8196, 0.8482, 0.6887], ["Lu", 0.3754, 0.9146, 0.872], ["N", 0.4182, 0.4118, 0.6702], ["O", 0.6827, 0.5821, 0.8156], ["O", 0.6654, 0.8195, 0.9649], ["N", 0.1593, 0.3088, 0.6131], ["In", 0.0742, 0.5258, 0.8658], ["In", 0.4718, 0.4392, 0.8292], ["O", 0.6527, 0.3552, 0.7263], ["Lu", 0.5701, 0.1469, 0.708], ["N", 0.4895, 0.2484, 0.6039]]}, "definitions": "The barrier for holes is the channel's valence edge less the insulator's, and that for electrons is the insulator's conduction edge less the channel's. By our own rule, the glass's valence edge passes over one filled level for every 20 anions, which in oxides usually puts it 0.2 to 0.7 eV under the highest, and with nitrogen can put it further. Its conduction edge passes over up to as many empty levels that are spread over fewer than ten atoms.", "run_times": ["r²SCAN and HSE06 on the channel's crystal (4 atoms): 11 s on 16 vCPUs (Intel Xeon).", "melt, quench and vibrations of the glass with PET-MAD, 6 runs (115 atoms): 1,849 to 3,394 s each on 4 vCPUs (AMD EPYC).", "r²SCAN relaxation of the glass in the DFT code, 6 runs (115 atoms): 380 to 664 s each on 16 vCPUs (AMD EPYC, Intel Xeon).", "levels of the glass in the DFT code, once with HSE06 and twice with dielectric-dependent PBE0, 6 runs (115 atoms): 629 to 1,023 s each on 16 vCPUs (AMD EPYC, Intel Xeon).", "melt and quench of the insulator on the channel with PET-MAD, 10 runs (298 atoms): 727 to 1,583 s each on 16 vCPUs (AMD EPYC, Intel Xeon).", "r²SCAN relaxation of the stack in the DFT code, 10 runs (388 atoms): 654 to 1,577 s each on 16 vCPUs (AMD EPYC, Intel Xeon)."]}